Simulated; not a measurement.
{"formula": "NaBa2ReO6", "space_group": "Fm-3m", "property": "Seebeck coefficient against doping and temperature", "of": {"carriers": "electrons"}, "method": {"name": "Boltzmann equation at a constant relaxation time, on r²SCAN's bands with spin–orbit coupling", "program": "The DFT code and BoltzTraP2 26.3.1", "known_error": "In our only tests with gaps over 1 eV in r²SCAN, on three oxides and TiCoSb, whose gaps reach 2.2 eV, it fell short of all 14 measured coefficients, typically by a third."}, "notes": ["BoltzTraP2 interpolated the bands from 50 k-points that symmetry leaves distinct, and misses further points near the edges by about 1 meV.", "Each mass is that of one parabolic band with as many electrons and the same conductivity or Seebeck coefficient.", "While one sign of carrier conducts, the coefficient depends on how the relaxation time changes with energy, and not on its length. The second set of values has scattering in proportion to the density of states, which in doped crystals missed measurements by more, nearly always falling short, and sometimes had the wrong sign.", "The highest power factor is sought among the dopings of 10¹⁷ to 10²¹ per cm³ that give the coefficient the carriers' own sign, and leave the Fermi level within 0.5 eV of the gap.", "Doping only moves the Fermi level in the static crystal's bands, which is crude at 10²¹ per cm³. Phonon drag and polarons are left out, and whether the crystal can be so doped or so heated isn't calculated.", "The remaining notes are on the crystal's structure and ground state.", "The gap in r²SCAN is typically 20 to 30% too narrow, by our tests."], "values": {"net_doping_per_cm3": [1e+18, 1e+19, 1e+20, 1e+21], "seebeck_coefficient_microvolt_per_K": {"300 K": [-608, -410, -219, -73], "600 K": [-697, -499, -303, -123], "900 K": [-740, -542, -344, -152]}, "seebeck_coefficient_with_scattering_by_density_of_states_microvolt_per_K": {"300 K": [-553, -356, -170, -37], "600 K": [-641, -443, -248, -73], "900 K": [-688, -490, -293, -104]}, "conductivity_over_relaxation_time_1e18_per_ohm_m_s": {"300 K": [0.024, 0.24, 2.3, 20], "600 K": [0.021, 0.21, 2.1, 18], "900 K": [0.017, 0.17, 1.7, 15]}, "fermi_level_above_the_conduction_band_bottom_eV": {"300 K": [-0.12, -0.06, 0.01, 0.13], "600 K": [-0.29, -0.18, -0.05, 0.11], "900 K": [-0.5, -0.32, -0.14, 0.07]}, "conductivity_mass_in_electron_masses": {"300 K": [1.2, 1.2, 1.2, 1.4], "600 K": [1.4, 1.4, 1.4, 1.6], "900 K": [1.7, 1.7, 1.7, 1.9]}, "seebeck_mass_in_electron_masses": {"300 K": [2.4, 2.4, 2.4, 2.5], "600 K": [2.4, 2.4, 2.4, 2.3], "900 K": [2.3, 2.3, 2.2, 2.1]}, "highest_power_factor_over_relaxation_time_1e10_W_per_m_K2_s": {"300 K": 13, "600 K": 29, "900 K": 35}, "doping_at_that_power_factor_per_cm3": {"300 K": 3e+20, "600 K": 6e+20, "900 K": 7e+20}, "seebeck_coefficient_at_that_power_factor_microvolt_per_K": {"300 K": -136, "600 K": -162, "900 K": -184}, "gap_of_these_bands_eV": 2.33}, "structure": {"cell": {"a": 8.296}, "sites": [["Na", "4a", 0, 0, 0], ["Ba", "8c", 0.25, 0.25, 0.25], ["Re", "4b", 0.5, 0.5, 0.5], ["O", "24e", 0.274, 0, 0]], "relaxed_in": "r²SCAN", "starting_structure": "a measured one from the Crystallography Open Database"}, "ground_state": {"method": "r²SCAN", "program": "dft", "energy_above_hull_meV_per_atom": 0, "magnetic_order": "none"}, "notes_on_the_results": {"notes": ["The bands have a gap of 2.33 eV, against a gap of 2.36 eV without spin–orbit coupling.", "Within 0.3 eV of their bottom, the conduction bands have minima at X (3 valleys). Valleys with a barrier of under 15 meV between them count as one."]}, "run_times": {"this_property": ["r²SCAN+SOC single point with band energies (10 atoms, 4×4×4 k-mesh, bands at 20 k-points): 13 s on 4 vCPUs (AMD EPYC).", "r²SCAN+SOC single point with band energies (10 atoms, 4×4×4 k-mesh, bands at 62 k-points): 12 s on 16 vCPUs (AMD EPYC).", "BoltzTraP2, band interpolation and Boltzmann transport (10 atoms, 12 bands, 50 irreducible k-points): 7 s on 4 vCPUs (AMD EPYC).", "BoltzTraP2, band interpolation and search for valleys (10 atoms, 12 bands, 50 irreducible k-points): 3 s on 4 vCPUs (AMD EPYC).", "Together these used 4.7 vCPU-minutes."]}}